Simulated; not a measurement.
{"film": "CoSi2", "face": "CoSi₂(111)", "precursor": "Co(Me-amd)2", "co_reactants": ["SiHCl3", "H2"], "abbreviations": {"HMe-amd": "N,N'-dimethylacetamidine, C4H10N2", "Me-amd": "N,N'-dimethylacetamidinate, C4H9N2"}, "about": "A calculated cycle of thermal atomic layer deposition (ALD), in growth on one face of the film itself, so it says nothing of nucleation on another material. Its values are calculated, and use a measurement only where they say so. The precursor and the process may never have been tried, and volatility wasn't calculated. * marks an adsorbed species, (g) a gas and (s) a solid. Formulas show which atoms are joined, and no multiple bonds.", "caveat": "In rev-vdW-DF2's tests of this slab with Cl, CO and an adatom, a finer k-mesh than the energies' moved an energy of adsorption by up to 0.02 eV (1.6%), a wider cell (where the site was the same) by 0.01 eV (1.2%), and more held layers by 0.09 eV (7.5%), where the percentages are of those energies' mean size.", "series": ["Thermal ALD on CoSi₂(111) with SiHCl3 and then H2, in which the metal's precursor changes", "Thermal ALD on CoSi₂(111) from Co(Me-amd)2, in which the co-reactant changes", "Thermal ALD from Co(Me-amd)2 and SiHCl3 and then H2, in which the film or its face changes"], "conditions": "Co(Me-amd)2 at 10 Pa for 2 s, then SiHCl3 at 100 Pa for 10 s, then H2 at 100 Pa for 10 s, each followed by 5 s in vacuum.", "method": {"slab": "The slab was cut from the crystal at rev-vdW-DF2's lattice (a = 5.349 Å), and is 10.7 Å thick, with its lowest 50% of atoms held and Si outermost. In rev-vdW-DF2 it had the lowest surface energy of 18 endings of 9 low-index faces that aren't polar, each in its smallest cell, at chemical potentials midway between those of the film's equilibria with its two neighbouring solids.", "dft": "Plane-wave PAW DFT in our DFT code. Each adsorbed fragment and each step was calculated alone on a slab about 11 to 14 Å wide. Learned potentials proposed poses and paths, and rev-vdW-DF2 gave the structures and the adsorbates' harmonic vibrations. r²SCAN+rVV10, optB88-vdW and RPBE are single points on those. optB88-vdW is close kin to rev-vdW-DF2, so their agreement shows little. RPBE has no dispersion, and can leave a molecule unbound on those structures, which acts as a false barrier to its landing, so its kinetics means little for bulky precursors.", "network": "The steps were listed by rule: the loss of each ligand, the scissions of small fragments, chosen transfers of H and of ligands, and the ways to volatile products. A step outside that list may be faster. A metal complex or silane that any of our cycles doses is taken only in the pose in which it lands, even where a step makes it on the face. Some have a form that is lower by 0.2 to about 2 eV, so such a step can be far too slow. A larger ligand breaks down only by the one or two routes that a rough search with the learned potential PET-MAD found easiest, and takes H in one order. That choice matters: for one Ru precursor, adding other cycles' carbon fragments cut the growth 7 to 600 times, and the precursor's own deposition thousands of times.", "rates": "Harmonic transition-state theory, on the adsorbates' own modes less a saddle's lowest, with those under 50 cm⁻¹ raised to that, and ideal gases with their full entropy. There's no tunnelling, and equivalent paths count once. Diffusion and a molecule's landing in its adsorbed state are assumed to have no barrier. An atom joins or leaves a solid, with no barrier, as a bare adatom. On a flat face a lone one usually lies well above the solid, so the last ligand may leave more easily at a real step or island. A metal atom can also do so with one of the face's O, as at a kink, and in a further run with one halogen. Either can give etching, which may or may not be real. Where DFT's layers of a compound film's own elements, or of Al or Zn, gather into islands, atoms also pass straight between those and the solids, which can speed etching as well as growth, though a step's values are a lone adatom's. Other atoms first have to leave theirs.", "simulation": "Our own mean-field rate equations, with 15 sites a nm² and nothing fitted to measurements, ran from the clean face for up to 100 cycles. Residues can go on building up for thousands, so even a growth that isn't marked as still changing may later fall, or stop. By-products never return, one with a metal, Si or B but no C or H leaves no faster than its vapour pressure in that functional allows (where it isn't also a reactant, and the calculated solids and 100 Pa of O2 can make it up; RPBE's is often many powers of ten above the others', and can give false etching), and the face keeps its structure. In a cycle, residues stay on top and block the face, and a solid that their chemical potentials favour is only noted. The precursor was also run by itself, on the steps that all its cycles on this face share, and once more with its metal's carbides, nitrides, oxides and phosphides free to grow and one atomic layer of the film within reach. Any carbon of its own can also become graphite, with no barrier, in a third such run, and in no other. In those three its own O, and its N except on a nitride, are crowded as its other fragments are. No other solid has a surface of its own, so the model can miss the growth of an oxide that ends a real window. The cycles ended sooner only where they repeated exactly, or were very slow to integrate. Any others are marked as still changing if their deposit varied by over 5% plus 0.005 atoms a nm² in the last 30, unless they swing. A swing's mean can depend on the time steps. The metal and each calculated compound of the film's two elements can grow, with no barrier to nucleation or to mixing, though a bare metal atom reaches a compound only through its pure solid, and one atomic layer of the earlier film can react in each cycle, or in the whole of a reactant's run by itself. Many windows rest on that depth. Si or B that nothing takes up stays adsorbed, so its dose limits itself by assumption. Bare foreign adatoms that are under 1e-20 a site name no solid, unless the face also holds islands of them, or bare carbon chains.", "crowding": "A fragment's binding weakens as in DFT's layers of it, or of one with the same two or more atoms other than H, and steeply beyond the densest, which a small cell can make too sharp for a large ligand. Any other, and NH3, is raised by the layer's spreading pressure times its van der Waals footprint, and if it's volatile by at most its binding. Any attraction in DFT's layers is left out, unless single atoms gather into islands. A gas with a calculated vapour pressure counts as volatile above 1e-4 Pa, a sharp switch that can itself start or stop the growth. Only this cycle's own layers lend their curves, so another cycle on this face may crowd the same fragment differently. A molecule that may lie on top of the layer takes almost no room, so one that evaporates slowly can pile up past a layer. A metal complex's saddle is raised as its reactants are, and any other by the mean of its two sides. There are no hydrogen bonds between unlike species, so NH3 and H2O are hindered too much. In 5678 of our rev-vdW-DF2 calculations of a fragment or a saddle in a layer of another, made after this rule was chosen, the mean rise was 0.52 eV, and 0.80 eV by this rule, whose mean error was 0.50 eV (77% of the rises' mean size). 40% of those layers were of O, CO, Cl or F, and 75% on pure metals. A full layer can jam, since a step's products need their whole size in it, which can give a false lack of growth. Growth can be very sensitive to those sizes: making one residue 7% smaller cut one cycle's a hundredfold, and giving fragments that differ only in H their own sizes, in place of one, moved some onsets by over 200 K, in several functionals alike. The model also assumes that H crowds only H, that bare metal atoms crowd only each other, that a co-reactant's own O, N, halogen, Si, B, Al or Zn species crowd only each other (but for O beside a halide or oxide precursor), and that all the rest crowd each other. In DFT's layers those groups do crowd each other. The assumption stands in for a real layer's defects and for reactions on top of it, so the groups' amounts can add up to more than a real face holds. One further run has a single group. Where a layer was calculated in two cells, and its lone fragment binds more strongly in the wider one than in the narrower, that gain counts as part of the crowding here, also for the fragments that take its curve, and so isn't in the printed steps."}, "checks_against_measurements": ["This model missed our pass mark against published processes (70% of each outcome right, and temperatures within 50 K, better than guessing their median and 75% in order). So did an earlier version, whose cases guided its changes. It ran at its own doses, on flat faces, and is fitted to no case, but wasn't built blind to any. Growth counted, self-limited or not, at any temperature that the paper tried, unless one foreign solid stayed favoured. The figures are rev-vdW-DF2's. Its new cases are too few for a pass. Of 6 processes that grew the metal, it grew it in 3, but all of those are just old cases with one more dose. In 6 that grew an oxide or a nitride, it grew no metal, but nothing else either. For 7 precursors, its temperatures of decomposition were a mean 219 K from the published ones (42% of the absolute temperature; +162 K with its sign), or 120 K (23%; +40 K) if their carbon can become graphite, against 85 K for guessing their median. Many of the published ones are only upper bounds, and one is disputed. On the old cases, which are no test of the changes, it grew the metal in 19 of the 24 that did (RPBE in 4, and rev-vdW-DF2 in 2 if every adsorbate crowds every other), and wrongly in 3 of the 11 that didn't. It was off by 78 K (16%; +58 K) in 18 lowest reported temperatures of growth, against 47 K for guessing, and by 267 K (50%; +255 K) in 8 of decomposition, or 126 K (24%; +37 K) with graphite, against 86 K. Temperatures outside 50 to 650 °C count as those ends, and without graphite 9 of the 15 precursors didn't decompose below 650 °C. Most of the processes that grew the metal burn the ligands of Ru, Rh or Ir, and none confirms the model's growth from a chloride, or of a silicide or an aluminide.", "Against the tabulated enthalpies of 26 whole reactions of 12 precursors (halides, carbonyls and RuO₄), for each molecule of precursor, the mean absolute error was 1.57 eV (47% of the mean size) in rev-vdW-DF2, 1.59 (47%) in r²SCAN+rVV10, 1.94 (57%) in optB88-vdW and 1.76 (52%) in RPBE. Every one was too far uphill in every method, so the methods' spread doesn't show this error. VASP repeated three of them in all but RPBE, and was a further 0.05 to 0.36 eV uphill (2% to 13% of the error). In rev-vdW-DF2, 93 differences between them of over 0.3 eV (5.1 on average) were 15% off, and 95% had the right sign. So rev-vdW-DF2 missed our pass mark (0.5 eV and 15%). For 3 that burn two precursors' ligands, the mean absolute error was 5.53 eV (8.9% of the mean size) in rev-vdW-DF2, 4.46 (7.1%) in r²SCAN+rVV10, 5.67 (9.1%) in optB88-vdW and 4.88 (7.8%) in RPBE. So rev-vdW-DF2 missed our pass mark (the same).", "Against 15 barriers of small molecules on Ru, Rh, Ir and NiAl, derived from measurements (three are those of functionals that match molecular beams, one of them RPBE), the mean absolute error was 0.41 eV (46% of the mean size) in rev-vdW-DF2, 0.50 (55%) in r²SCAN+rVV10, 0.35 (39%) in optB88-vdW and 0.16 (18%) in RPBE. On average rev-vdW-DF2 put the 7 from the gas 0.56 eV (77%) too low, the 5 splittings on the surface 0.29 eV (31%) too low and the 3 recombinations 0.28 eV (22%) too high. In rev-vdW-DF2, 29 differences between them of over 0.2 eV (0.87 on average) were 58% off, and 86% had the right sign. So rev-vdW-DF2 missed our pass mark (0.2 eV and 25%, with differences under 50% off and 85% right in sign). RPBE met it. Trends between faces are barely tested. No measured case had a halogen, a precursor or a large ligand, or was on Mo or a silicide.", "Against 9 binding energies of H, O and small molecules on Ru, Rh and Ir, derived from measurements, the mean absolute error was 0.33 eV (29% of the mean size) in rev-vdW-DF2, 0.49 (43%) in r²SCAN+rVV10, 0.33 (29%) in optB88-vdW and 0.29 (25%) in RPBE. In rev-vdW-DF2, all of them were too strong. RPBE's error is mostly that of NH₃ and two alkanes, which it binds too weakly or not at all. In rev-vdW-DF2, 7 differences between them of over 0.2 eV (0.61 on average) were 25% off, and 100% had the right sign. So rev-vdW-DF2 missed our pass mark (0.2 eV and 25%, with differences under 50% off and 85% right in sign). Trends between faces are barely tested. No measured case had a halogen, a precursor or a large ligand, or was on Mo or a compound."], "this_network": {"fragments": 74, "steps": {"with a saddle": 107, "with no saddle on their lowest proposed path": 4, "with an estimated top": 3, "dropped, since a fragment of theirs falls apart by itself": 1}, "layers": 18}, "how_steps_are_given": "Each functional's list is the reaction energy and the barrier (electronic, in eV), and log10 of the rate constant per second at 200, 300 and 400 °C. All are for the bare face, and count from reactants that lie apart, so crowding changes them. A rate is the constant times each reactant's coverage, and a landing's is for one site at its dose's pressure. The bonds and the prefactor are rev-vdW-DF2's, and the prefactor goes with the electronic barrier at 300 °C. The lists of fastest steps rank only scissions, chosen transfers and desorption, and not additions or most other reverse steps, which may be faster.", "cycle": {"simulation": "rev-vdW-DF2's at 250 °C", "outcome": "self-limited growth, off the film's composition, with solid C favoured", "its last cycle's balance for each Co atom, to two figures, without traces but with side reactions, which an endless supply of gas can make huge": "Co(Me-amd)2(g) + 0.9 SiHCl3(g) → 0.099 Co2Si(s) + 0.8 CoSi(s) + 0.2 HMe-amd(g) + 0.44 CH3NCNCH3(g) + 1.6 C2H4(g) + 2.7 HCN(g) + 1.3 H2(g) + 2.7 HCl(g)", "route": "One closed route along that cycle's net flows, for one unit of CoSi. Others run beside it, so its net reaction needn't be the balance. On balance this route takes up no H2.", "net": {"reaction": "Co(Me-amd)2(g) + SiHCl3(g) → CoSi(s) + 2 CH3NCNCH3(g) + C2H4(g) + 3 HCl(g)", "electronic energy, and free energy at 200, 300 and 400 °C with each gas at 1 bar, in eV": {"rev-vdW-DF2": [3.38, 0.26, -0.31, -0.89], "r²SCAN+rVV10": [4.11, 0.99, 0.41, -0.16], "optB88-vdW": [3.72, 0.6, 0.03, -0.54], "RPBE": [2.63, -0.48, -1.06, -1.63]}, "agreement": "The functionals disagree on the sign at 300 °C, where they differ by up to 1.47 eV, or 325% of its mean size.", "by_other_methods": {"about": "Enthalpy at 298 K, partly from measurement. The gases and the solid's free atoms are in each method, in Gaussians, with rev-vdW-DF2's vibrations. The atoms condense by their elements' measured enthalpies of sublimation (CRC Handbook, 2000), and a compound forms from its elements in rev-vdW-DF2. It has no spin–orbit coupling, whose lowering of a heavy atom would put deposition further downhill. No rate or simulation uses it. Against the tabulated enthalpies of 12 reductions of gaseous halides and oxides by H₂, the mean absolute error was 0.46 eV (20% of the mean size) in ωB97M-V, 0.55 (23%) in ωB97M(2) and 0.35 (15%) in CCSD(T). So ωB97M-V missed our pass mark (0.5 eV and 15%). On the 26 reactions by which the slabs' methods were checked, the mean absolute error was 0.72 eV (21% of the mean size) in ωB97M-V, 0.85 (25%) in ωB97M(2) and 0.32 (9.4%) in CCSD(T). On the 3 that burn ligands, the mean absolute error was 1.68 eV (2.7% of the mean size) in ωB97M-V, 1.68 (2.7%) in ωB97M(2) and 0.32 (2.1%) in CCSD(T) (on the 1 that gave a value). No scored case had Rh or Ir. The double hybrid ωB97M(2) can break down on Ni and Co complexes: it gives 4.0 eV for Ni(CO)4 → Ni + 4 CO, over twice CCSD(T)'s 1.9. No scored case had Co.", "enthalpy_at_25_°C_eV": {"ωB97M-V": 3.51, "ωB97M(2)": 3.64}}}, "doses": [{"dose": "Co(Me-amd)2", "sum": "Co(Me-amd)2(g) → Co* + 2 CH3NCNCH3(g) + C2H4(g) + H2(g)", "steps": [{"step": "Co(Me-amd)2(g) → Co(Me-amd)2*", "rev-vdW-DF2": [-4.1, 0.0, 3.7, 3.7, 3.7], "r²SCAN+rVV10": [-4.21, 0.0, 3.7, 3.7, 3.7], "optB88-vdW": [-4.09, 0.0, 3.7, 3.7, 3.7], "RPBE": [-1.79, 0.0, 3.7, 3.7, 3.7]}, {"step": "Co(Me-amd)2* → Co(Me-amd)* + Me-amd*", "note": "Its lowest proposed path had no saddle. Any further barrier is the height of a pose on that path over the lowest one.", "rev-vdW-DF2": [-1.07, 0.06, 11.2, 11.4, 11.4], "r²SCAN+rVV10": [-1.19, 0.0, 12.0, 11.9, 11.9], "optB88-vdW": [-1.01, 0.1, 10.8, 11.0, 11.1], "RPBE": [-1.37, 0.08, 11.0, 11.2, 11.3], "log10_prefactor": 11.9}, {"step": "Co(Me-amd)* → Co* + Me-amd*", "note": "Its lowest proposed path had no saddle. Any further barrier is the height of a pose on that path over the lowest one.", "rev-vdW-DF2": [0.31, 0.98, 2.3, 4.2, 5.5], "r²SCAN+rVV10": [-0.07, 0.82, 4.0, 5.5, 6.7], "optB88-vdW": [0.38, 1.0, 2.1, 4.0, 5.4], "RPBE": [0.54, -0.1, 2.2, 3.8], "log10_prefactor": 12.8}, {"step": "Me-amd* → CH3NC(CH2)NCH3* + H*", "times": "2", "rev-vdW-DF2": [0.24, 0.87, 4.7, 6.0, 6.9], "r²SCAN+rVV10": [0.18, 0.85, 4.9, 6.2, 7.1], "optB88-vdW": [0.26, 0.95, 3.8, 5.3, 6.3], "RPBE": [0.51, 1.18, 1.4, 3.2, 4.6], "bonds_at_the_saddle": "C–H 1.53 Å", "log10_prefactor": 13.6}, {"step": "CH3NC(CH2)NCH3* → CH3NCNCH3* + CH2*", "times": "2", "note": "Its lowest proposed path had no saddle. Any further barrier is the height of a pose on that path over the lowest one.", "rev-vdW-DF2": [0.06, 2.3, 4.5, 6.0], "r²SCAN+rVV10": [-0.07, 1.15, 2.9, 5.0, 6.4], "optB88-vdW": [0.13, 1.22, 2.2, 4.4, 5.9], "RPBE": [-0.19, 0.99, 4.6, 6.3, 7.6], "log10_prefactor": 15.1}, {"step": "CH3NCNCH3* → CH3NCNCH3(g)", "times": "2", "rev-vdW-DF2": [2.44, 2.44, -6.4, -2.0, 1.0], "r²SCAN+rVV10": [2.82, 2.82, -10.4, -5.4, -1.8], "optB88-vdW": [2.39, 2.39, -5.9, -1.6, 1.4], "RPBE": [1.29, 1.29, 5.8, 8.1, 9.6], "log10_prefactor": 19.4}, {"step": "2 CH2* → C2H4*", "rev-vdW-DF2": [0.01, 0.72, 4.9, 6.3, 7.2], "r²SCAN+rVV10": [0.01, 0.73, 4.8, 6.1, 7.1], "optB88-vdW": [0.08, 0.73, 4.7, 6.1, 7.1], "RPBE": [-0.03, 0.72, 4.8, 6.2, 7.2], "bonds_at_the_saddle": "C–C 2.18 Å", "log10_prefactor": 12.5}, {"step": "C2H4* → C2H4(g)", "rev-vdW-DF2": [0.76, 0.76, 9.4, 10.7, 11.6], "r²SCAN+rVV10": [1.09, 1.09, 5.9, 7.8, 9.1], "optB88-vdW": [0.63, 0.63, 10.8, 11.9, 12.6], "RPBE": [0.1, 0.1, 13.0, 13.1, 13.1], "log10_prefactor": 17.4}, {"step": "2 H* → H2*", "rev-vdW-DF2": [0.66, 1.22, 1.5, 3.9, 5.5], "r²SCAN+rVV10": [0.96, 1.37, -0.1, 2.6, 4.4], "optB88-vdW": [0.55, 1.17, 2.0, 4.3, 5.9], "RPBE": [0.55, 1.6, 3.9, 5.6], "bonds_at_the_saddle": "H–H 0.77 Å", "log10_prefactor": 14.6}, {"step": "H2* → H2(g)", "rev-vdW-DF2": [0.05, 0.05, 11.2, 11.2, 11.1], "r²SCAN+rVV10": [0.04, 0.04, 11.3, 11.3, 11.2], "optB88-vdW": [0.06, 0.06, 11.1, 11.1, 11.0], "RPBE": [-0.01, 0.0, 11.9, 11.7, 11.6], "log10_prefactor": 11.6}]}, {"dose": "SiHCl3", "sum": "Co* + SiHCl3(g) → CoSi(s) + HCl(g) + 2 Cl*", "steps": [{"step": "SiHCl3(g) → SiHCl3*", "rev-vdW-DF2": [-0.39, 0.0, 4.8, 4.8, 4.7], "r²SCAN+rVV10": [-0.41, 0.0, 4.8, 4.8, 4.8], "optB88-vdW": [-0.5, 0.0, 4.8, 4.8, 4.8], "RPBE": [0.22, 0.22, -1.1, -0.4, 0.1]}, {"step": "SiHCl3* → SiCl3* + H*", "rev-vdW-DF2": [-1.03, 0.6, 6.7, 7.7, 8.4], "r²SCAN+rVV10": [-1.23, 0.54, 7.3, 8.2, 8.8], "optB88-vdW": [-0.86, 0.7, 5.7, 6.8, 7.7], "RPBE": [-0.66, 0.72, 5.4, 6.6, 7.5], "bonds_at_the_saddle": "Si–H 1.65 Å", "log10_prefactor": 13.0}, {"step": "SiCl3* → SiCl2* + Cl*", "rev-vdW-DF2": [0.09, 0.36, 9.0, 9.6, 10.1], "r²SCAN+rVV10": [-0.09, 0.31, 9.5, 10.1, 10.5], "optB88-vdW": [0.15, 0.39, 8.6, 9.3, 9.8], "RPBE": [0.08, 0.38, 8.8, 9.5, 10.0], "bonds_at_the_saddle": "Cl–Si 2.86 Å", "log10_prefactor": 12.8}, {"step": "SiCl2* → SiCl* + Cl*", "rev-vdW-DF2": [0.04, 0.71, 5.3, 6.7, 7.6], "r²SCAN+rVV10": [-0.22, 0.8, 4.4, 5.9, 6.9], "optB88-vdW": [0.2, 0.73, 5.2, 6.5, 7.5], "RPBE": [-0.05, 0.77, 4.8, 6.2, 7.2], "bonds_at_the_saddle": "Si–Cl 2.74 Å", "log10_prefactor": 12.9}, {"step": "SiCl* → Cl* + Si*", "rev-vdW-DF2": [0.26, 0.64, 6.3, 7.5, 8.3], "r²SCAN+rVV10": [0.38, 0.96, 2.9, 4.7, 6.0], "optB88-vdW": [0.25, 0.52, 7.6, 8.6, 9.2], "RPBE": [0.49, 0.93, 3.3, 5.0, 6.2], "bonds_at_the_saddle": "Si–Cl 3.12 Å", "log10_prefactor": 13.2}, {"step": "Cl* + H* → HCl*", "rev-vdW-DF2": [1.07, 1.29, 0.7, 3.0, 4.7], "r²SCAN+rVV10": [1.38, 1.6, -2.5, 0.3, 2.4], "optB88-vdW": [1.01, 1.28, 0.9, 3.1, 4.8], "RPBE": [0.81, 1.18, 1.9, 4.0, 5.5], "bonds_at_the_saddle": "Cl–H 1.49 Å", "log10_prefactor": 14.4}, {"step": "HCl* → HCl(g)", "rev-vdW-DF2": [0.22, 0.22, 12.0, 12.2, 12.4], "r²SCAN+rVV10": [0.22, 0.22, 12.0, 12.3, 12.4], "optB88-vdW": [0.25, 0.25, 11.6, 12.0, 12.2], "RPBE": [0.0, 0.0, 13.0, 13.1, 13.1], "log10_prefactor": 14.2}, {"step": "Co* → Co(s)", "reaction_energy_eV": {"rev-vdW-DF2": 0.24, "r²SCAN+rVV10": 0.29, "optB88-vdW": 0.21, "RPBE": 0.38}}, {"step": "Co(s) + Si* → CoSi(s)", "reaction_energy_eV": {"rev-vdW-DF2": -1.12, "r²SCAN+rVV10": -0.89, "optB88-vdW": -1.07, "RPBE": -0.95}}]}, {"dose": "H2", "sum": "H2(g) + 2 Cl* → 2 HCl(g)", "steps": [{"step": "H2(g) → H2*", "rev-vdW-DF2": [-0.05, 0.0, 5.8, 5.7, 5.7], "r²SCAN+rVV10": [-0.04, 0.0, 5.8, 5.7, 5.7], "optB88-vdW": [-0.06, 0.0, 5.8, 5.7, 5.7], "RPBE": [0.01, 0.01, 5.8, 5.7, 5.7]}, {"step": "H2* → 2 H*", "rev-vdW-DF2": [-0.66, 0.56, 5.0, 6.0, 6.7], "r²SCAN+rVV10": [-0.96, 0.4, 6.6, 7.4, 7.9], "optB88-vdW": [-0.55, 0.62, 4.4, 5.5, 6.3], "RPBE": [-0.55, 0.66, 4.0, 5.1, 6.0], "bonds_at_the_saddle": "H–H 0.77 Å", "log10_prefactor": 10.9}, {"step": "Cl* + H* → HCl*", "times": "2", "values": "as above"}, {"step": "HCl* → HCl(g)", "times": "2", "values": "as above"}]}]}, "competing_reactions": {"fastest_steps_of_each_reactant_and_ligand": {"Co(Me-amd)2*": [{"step": "Co(Me-amd)2* → Co(Me-amd)* + Me-amd*", "values": "as above"}, {"step": "Co(Me-amd)2* → Co(CH3NC(CH2)NCH3)(Me-amd)* + H*", "rev-vdW-DF2": [-0.29, 0.68, 6.9, 7.9, 8.5], "r²SCAN+rVV10": [-0.48, 0.56, 8.1, 8.9, 9.4], "optB88-vdW": [-0.22, 0.81, 5.5, 6.7, 7.5], "RPBE": [0.05, 1.05, 2.9, 4.6, 5.7], "bonds_at_the_saddle": "C–H 1.46 Å", "log10_prefactor": 13.8}, {"step": "Co(Me-amd)2* + H* → Co(Me-amd)* + HMe-amd*", "rev-vdW-DF2": [-0.71, 0.78, 5.5, 6.8, 7.8], "r²SCAN+rVV10": [-0.61, 0.87, 4.5, 6.1, 7.1], "optB88-vdW": [-0.7, 0.83, 5.0, 6.4, 7.5], "RPBE": [-1.32, 0.77, 5.6, 6.9, 7.9], "bonds_at_the_saddle": "Co–N 2.16 Å, N–H 1.38 Å", "log10_prefactor": 13.7}, {"step": "Co(Me-amd)2* → Co(Me-amd)2(g)", "rev-vdW-DF2": [4.1, 4.1, -19.4, -12.0, -6.9], "r²SCAN+rVV10": [4.21, 4.21, -20.6, -13.0, -7.7], "optB88-vdW": [4.09, 4.09, -19.3, -11.9, -6.8], "RPBE": [1.79, 1.79, 5.2, 8.3, 10.4], "log10_prefactor": 24.0}], "SiHCl3*": [{"step": "SiHCl3* → SiHCl3(g)", "rev-vdW-DF2": [0.39, 0.39, 12.4, 12.9, 13.1], "r²SCAN+rVV10": [0.41, 0.41, 12.2, 12.7, 13.1], "optB88-vdW": [0.5, 0.5, 11.2, 11.9, 12.4], "RPBE": [-0.22, 0.0, 13.0, 13.1, 13.1], "log10_prefactor": 16.3}, {"step": "SiHCl3* → SiCl3* + H*", "values": "as above"}, {"step": "SiHCl3* → SiHCl2* + Cl*", "rev-vdW-DF2": [-0.77, 1.02, 1.5, 3.4, 4.7], "r²SCAN+rVV10": [-0.96, 1.0, 1.8, 3.7, 4.9], "optB88-vdW": [-0.62, 1.11, 0.6, 2.7, 4.1], "RPBE": [-0.36, 1.32, -1.6, 0.8, 2.5], "bonds_at_the_saddle": "Si–Cl 2.24 Å", "log10_prefactor": 12.4}], "H2*": [{"step": "H2* → H2(g)", "values": "as above"}, {"step": "H2* → 2 H*", "values": "as above"}], "Me-amd*": [{"step": "Me-amd* → CH3NC(CH2)NCH3* + H*", "values": "as above"}]}, "the_precursor_alone": {"about": "One dose and purge of the precursor on the clean face at 400 °C, in rev-vdW-DF2's simulation.", "gases_given_off_less_taken_up_per_nm2": {"CH3NCNCH3(g)": 110, "Co(Me-amd)2(g)": -100, "HMe-amd(g)": 90, "C2H4(g)": 56, "H2(g)": 14, "HCN(g)": 6.9, "CH3(g)": 0.45}, "left_on_each_nm2": {"Co*": 3.6}, "one_of_its_routes": "Co(Me-amd)2(g) → Co(s) + HMe-amd(g) + CH3NCNCH3(g) + 1/2 C2H4(g)", "steps": [{"step": "Co(Me-amd)2(g) → Co(Me-amd)2*", "values": "as above"}, {"step": "Co(Me-amd)2* → Co(Me-amd)* + Me-amd*", "values": "as above"}, {"step": "Me-amd* → CH3NC(CH2)NCH3* + H*", "values": "as above"}, {"step": "Co(Me-amd)* + H* → Co* + HMe-amd*", "note": "Its top isn't a converged saddle, but is held where a learned potential's was.", "rev-vdW-DF2": [0.67, 1.03, 0.8, 2.9, 4.4], "r²SCAN+rVV10": [0.51, 0.99, 1.2, 3.2, 4.7], "optB88-vdW": [0.69, 1.04, 0.6, 2.8, 4.3], "RPBE": [0.59, 0.97, 1.4, 3.4, 4.8], "log10_prefactor": 12.0}, {"step": "HMe-amd* → HMe-amd(g)", "rev-vdW-DF2": [1.53, 1.53, 2.5, 5.2, 7.0], "r²SCAN+rVV10": [1.74, 1.74, 0.3, 3.4, 5.5], "optB88-vdW": [1.56, 1.56, 2.2, 4.9, 6.8], "RPBE": [0.54, 0.54, 13.0, 13.1, 13.1], "log10_prefactor": 18.7}, {"step": "CH3NC(CH2)NCH3* → CH3NCNCH3* + CH2*", "values": "as above"}, {"step": "CH3NCNCH3* → CH3NCNCH3(g)", "values": "as above"}, {"step": "2 CH2* → C2H4*", "times": "1/2", "values": "as above"}, {"step": "C2H4* → C2H4(g)", "times": "1/2", "values": "as above"}, {"step": "Co* → Co(s)", "values": "as above"}]}, "by_thermodynamics": {"about": "Each reactant's most favourable overall reaction by itself or with the film, whatever its rate, among the calculated solids and this network's gases, by rev-vdW-DF2's free energy at 300 °C.", "Co(Me-amd)2": {"reaction": "12 CoSi2(s) + Co(Me-amd)2(g) → Si3N4(s) + 13 CoSi(s) + 8 SiC(s) + 9 H2(g)", "electronic energy, and free energy at 200, 300 and 400 °C with each gas at 1 bar, in eV": {"rev-vdW-DF2": [-10.96, -15.92, -16.57, -17.21], "r²SCAN+rVV10": [-11.09, -16.06, -16.7, -17.34], "optB88-vdW": [-11.5, -16.46, -17.11, -17.75], "RPBE": [-7.06, -12.03, -12.67, -13.31]}, "agreement": "The functionals agree on the sign at 300 °C, where they differ by up to 4.44 eV, or 28% of its mean size."}, "SiHCl3": {"reaction": "SiHCl3(g) → 1/4 Si(s) + 3/4 SiCl4(g) + 1/2 H2(g)", "electronic energy, and free energy at 200, 300 and 400 °C with each gas at 1 bar, in eV": {"rev-vdW-DF2": [-0.01, -0.08, -0.09, -0.1], "r²SCAN+rVV10": [0.0, -0.07, -0.08, -0.09], "optB88-vdW": [0.0, -0.06, -0.07, -0.09], "RPBE": [0.08, 0.01, 0.0, -0.01]}, "agreement": "The functionals disagree on the sign at 300 °C, where they differ by up to 0.09 eV."}, "H2": "none"}, "decomposition_in_the_gas": {"method": "Single points in Gaussian bases in our DFT code, on PBE0-D3(BJ) structures, for the single steps that a search with the learned potential OrbMol-v2 found likeliest. Saddles have transition-state theory's rates, and bonds that break without one a ceiling, from rejoining at every collision. The rates are for 10 Pa of the vapour in 100 Pa of N2, and are forward ones alone, so less is lost where the products rejoin. Surfaces, chains and routes of several steps aren't counted, and can be far faster. Against 5 measured rates of silanes' and aluminium alkyls' eliminations at high pressure, the rates were off by a mean factor of 18.1 in ωB97M-V, 19.8 in PBE0-D3(BJ) and 86.0 in r²SCAN-D4. As free-energy barriers, in ωB97M-V, 8 differences between them of over 0.2 eV (0.68 on average) were 29% off, and 100% had the right sign. So ωB97M-V missed our pass mark (tenfold, with differences under 50% off and 85% right in sign). No transition metal's rate was checked, nor the slowing at low pressure. These rates aren't in the simulation.", "Co(Me-amd)2": {"fastest_at_400_°C": "Co(Me-amd)2 → CoH(Me-amd) + CH3NC(CH3)NCH2", "log10 of a ceiling on the calculated channels' forward rate per second at 200, 300 and 400 °C": {"ωB97M-V": [-8.4, -3.3, 0.2], "PBE0-D3(BJ)": [-9.8, -4.4, -0.7], "r²SCAN-D4": [-8.3, -3.6, -0.1], "ωB97M(2)": [-9.2, -4.0, -0.3]}}, "SiHCl3": {"fastest_at_400_°C": "SiHCl3 → SiCl2 + HCl", "log10 of the calculated channels' forward rate per second at 200, 300 and 400 °C": {"ωB97M-V": [-18.0, -12.5, -8.6], "PBE0-D3(BJ)": [-16.2, -11.0, -7.4], "r²SCAN-D4": [-15.6, -10.5, -7.0], "ωB97M(2)": [-18.8, -13.1, -9.2], "CCSD(T)": [-18.4, -12.8, -8.9]}}, "H2": {"fastest_at_400_°C": "H2 → 2 H", "log10 of a ceiling on the calculated channels' forward rate per second at 200, 300 and 400 °C": {"ωB97M-V": [-39.8, -31.6, -25.8], "PBE0-D3(BJ)": [-38.0, -30.1, -24.5], "r²SCAN-D4": [-39.4, -31.3, -25.6], "ωB97M(2)": [-39.8, -31.6, -25.8], "CCSD(T)": [-40.2, -31.9, -26.1]}}}}, "simulated_growth": {"about": "Simulated every 25 °C. Growth is the metal's atoms a nm² in the last cycle, and counts from 0.15. It's unlimited, as in chemical vapour deposition, if it's over 30 or if a dose of the precursor by itself still deposits over a quarter as much after 200 to 1,900 s of it, on the shared steps, which lack any traps or routes that this cycle's add. That deposit may then still be changing, by tenfold or more. What one reactant deposits otherwise is named at about that share, and etching is a net loss of the metal. Such rates assume an endless supply of gas. Self-limited growth needn't be saturated, since the cycle may clear the residues that stop a reactant by itself. A window is where growth is self-limited, the metal's share of the deposit is within 9 at.% of the film's, the precursor doesn't go on depositing with its residues, and no foreign solid is named. One is named only if it's favoured at the end of every dose (in unlimited growth, of the precursor's), among the elements and the incomplete set of compounds, nearly all binary, that were calculated. The face also has to hold over one atom a nm² of each of its foreign elements, even if only in whole ligands, so a solid may be favoured within a window too. Of several, the one that gains most for each of its atoms is named, though another may be more stable. Wherever growth passed those tests as self-limited, up to five cycles were also run with the precursor's dose 100 times as long, and likewise with that of any co-reactant with Al or Zn. The precursor's part of a deposit is its metal, and that co-reactant's is all the rest. Unless that part was then under 4.5 atoms a nm², or under 7.5 times the usual growth, whole runs followed with the dose 10 and 100 times as long, and one that swings gives its mean. A rise from one length to the next is steep if each usual dose's length adds over 0.15 atoms a nm², and over a quarter of the usual growth. Growth doesn't count as self-limited where that part passes 45 atoms a nm² (80 for the precursor on a metal, with a co-reactant of Si or B, or with one of Al or Zn where the precursor alone deposits under 0.15) with or after a steep rise, even if it then levels off. Where the hundredfold dose gave under 45, but over 13.5 and over 22.5 times the usual growth, a dose 1,000 times as long was run too, which counts only if its own rise is steep. All those runs start from the clean face, which a longer dose can poison sooner, so a rise can be missed. The amounts are given up to 400 °C, and not for the further runs. All four functionals put every checked deposition from a halide, a carbonyl or RuO4 too far uphill, by about half of its enthalpy's mean size, so a lack of growth, or etching, may be false even where they agree.", "doubt": "Any metal from the precursor by itself grows at this compound face's rates, though it would soon cover the face, so such growth may be false. As the precursor lands, a ligand already lets go of much of its hold on the metal, so its binding includes that, and its first barriers aren't those of the whole molecule. Whether a search finds such a form is partly chance, and can make similar precursors' binding differ by over 2 eV. The precursor's carbon has no sink in the model's main runs, so any that stays shuts the face, and limits the growth by assumption. A lack of deposition by the precursor alone, or a window's upper end, is therefore no sign that it's stable. In the other limit, if its carbon can also become graphite with no barrier, which may be too easy, the precursor alone first goes on depositing at 250 °C in rev-vdW-DF2. Only bare C atoms and chains become graphite, so any other fragments can jam the face, and delay that by over 100 K. Each functional takes free Co(Me-amd)2 at its own lowest spin, with 1 unpaired electron in rev-vdW-DF2, but 3 in r²SCAN+rVV10. On the face they all began from rev-vdW-DF2's spin, so one that favours another may bind it too weakly, by up to several tenths of an eV. Near or below the simulated amounts of Cl*, DFT's layers rebuild the face or react, so their saturation is unsure, and a real face may go on reacting.", "rev-vdW-DF2": {"outcomes": {"50 to 150 °C": "no growth of CoSi2", "175 °C": "no growth of CoSi2, with solid C favoured", "200 to 250 °C": "self-limited growth, off the film's composition, with solid C favoured", "275 °C": "self-limited growth, off the film's composition", "300 to 650 °C": "unlimited growth, off the film's composition, with solid C favoured"}, "°C": [100, 150, 200, 250, 300, 350, 400], "Co in a cycle": [0, 0.048, 0.22, 2.1, 5.2, 12, 87], "Si in a cycle": [0, 0, 0.22, 1.9, 3.0, 2.6, 2.9], "Co from the precursor alone, with no sink for its carbon": [0, 0, 0.029, 0.15, 2.5, 12, 87], "Co from the precursor alone, if its residues can form solids, and its carbon graphite, with no barrier": [0, 0, 0.029, 0.15, 2.5, 12, 87], "atoms a nm² in a cycle with longer doses of Co(Me-amd)2": {"275 °C": {"times as long": [1, 10, 100], "Co": [3.2, 4.1, 26], "Si": [2.9, 1.7, 1.7]}}, "still_changing_in_the_last_cycle": "100 °C", "earlier_cycles_that_did_grow_where_the_last_doesn't,_if_ten_or_more": {"50 °C": 12}, "C left in broken ligands by its first dose": [17, 13, 15, 17, 0.25, 0.011, 0.017], "at_175_°C_where_the_cycles_give_no_growth": {"left_on_each_nm2": {"SiN(C(CH3)(NCH3))(CH3)*": 3.1, "Co(Me-amd)*": 3.1, "Co*": 1.6, "H*": 0.24}, "most_limiting_step": "Co(Me-amd)* + H* → Co* + HMe-amd*, in the dose and purge of Co(Me-amd)2. Its barrier on the bare face is 1.03 eV. Made ten times faster both ways, it raises the growth a few cycles later from 0.05 to 0.12, the most of 10 tried that pile up no residue. Over the last 20 of 200 more cycles the mean growth is 0.12 with that haste, and 0.049 without. It makes a bare adatom, which real growth may not need."}}, "r²SCAN+rVV10": {"outcomes": {"50 to 125 °C": "no growth of CoSi2", "150 °C": "self-limited growth, off the film's composition", "175 to 650 °C": "unlimited growth, off the film's composition, with solid C favoured"}, "°C": [100, 150, 200, 250, 300, 350, 400], "Co in a cycle": [0.018, 0.49, 2.3, 9.8, 98, 750, 4600], "Si in a cycle": [0, 0, 0, 0.032, 0.63, 2.5, 2.8], "Co from the precursor alone, with no sink for its carbon": [0, 0.029, 2.1, 9.8, 98, 750, 4600], "Co from the precursor alone, if its residues can form solids, and its carbon graphite, with no barrier": [0, 0.029, 2.1, 9.8, 98, 750, 4600], "still_changing_in_the_last_cycle": "125 °C", "C left in broken ligands by its first dose": [18, 14, 22, 21, 13, 8.4, 2.2], "at_125_°C_where_the_cycles_give_no_growth": {"left_on_each_nm2": {"H*": 5.3, "SiN(C(CH3)(NCH3))(CH3)*": 3.2, "Co(Me-amd)*": 3.1, "Co*": 2.3}, "most_limiting_step": "Co(Me-amd)* + H* → Co* + HMe-amd*, in the dose and purge of Co(Me-amd)2. Its barrier on the bare face is 0.99 eV. Made ten times faster both ways, it raises the growth a few cycles later from 0.1 to 0.82, the most of 4 tried that pile up no residue. Over the last 20 of 200 more cycles the mean growth is 0.82 with that haste, and 0.1 without. It makes a bare adatom, which real growth may not need."}}, "optB88-vdW": {"outcomes": {"50 to 125 °C": "no growth of CoSi2", "150 to 200 °C": "no growth of CoSi2, with solid C favoured", "225 to 250 °C": "self-limited growth, off the film's composition, with solid C favoured", "275 °C": "self-limited growth, off the film's composition", "300 to 650 °C": "unlimited growth, off the film's composition, with solid C favoured"}, "°C": [100, 150, 200, 250, 300, 350, 400], "Co in a cycle": [0, 0.015, 0.071, 1.5, 4.0, 6.0, 23], "Si in a cycle": [0, 0, 0.054, 0.77, 2.7, 3.0, 3.0], "Co from the precursor alone, with no sink for its carbon": [0, 0, 0.01, 0.029, 1.1, 4.2, 23], "Co from the precursor alone, if its residues can form solids, and its carbon graphite, with no barrier": [0, 0, 0.01, 0.029, 1.1, 4.2, 23], "still_changing_in_the_last_cycle": "125 and 175 °C", "earlier_cycles_that_did_grow_where_the_last_doesn't,_if_ten_or_more": {"200 °C": 20}, "C left in broken ligands by its first dose": [14, 14, 15, 14, 1.4, 0.0091, 0.017], "at_200_°C_where_the_cycles_give_no_growth": {"left_on_each_nm2": {"Cl*": 7.3, "Co(Me-amd)*": 3.1, "Co*": 1.2, "SiN(C(CH3)(NCH3))(CH3)*": 0.13}, "most_limiting_step": "Cl* + H* → HCl*, in the dose and purge of H2. Its barrier on the bare face is 1.28 eV. Made ten times faster both ways, it raises the growth a few cycles later from 0.071 to 0.39, the most of 15 tried that pile up no residue. Over the last 20 of 200 more cycles the mean growth is 0.43 with that haste, and 0.068 without."}}, "RPBE": {"outcomes": {"50 to 75 °C": "no growth of CoSi2", "100 to 175 °C": "no growth of CoSi2, with solid C favoured", "200 to 225 °C": "self-limited growth, off the film's composition, with solid C favoured", "250 to 475 °C": "self-limited growth, off the film's composition", "500 to 625 °C": "self-limited growth, off the film's composition; the precursor by itself deposits more if its residues can form Co3C (which is unstable to its elements at 300 °C, and so stands for an impure film)", "650 °C": "unlimited growth, off the film's composition, with solid C favoured; the precursor by itself deposits more if its residues can form Co3C (which is unstable to its elements at 300 °C, and so stands for an impure film)"}, "°C": [100, 150, 200, 250, 300, 350, 400], "Co in a cycle": [0.0096, 0.019, 0.33, 1.6, 1.6, 1.6, 1.6], "Si in a cycle": [0, 0, 0, 0, 0, 0, 0], "Co from the precursor alone, with no sink for its carbon": [0, 0, 0, 0, 0, 0, 0.013], "Co from the precursor alone, if its residues can form solids, and its carbon graphite, with no barrier": [0, 0, 0, 0, 0, 0, 0.019], "still_changing_in_the_last_cycle": "150 °C", "earlier_cycles_that_did_grow_where_the_last_doesn't,_if_ten_or_more": {"175 °C": 23}, "C left in broken ligands by its first dose": [12, 12, 13, 12, 12, 0.32, 0], "at_175_°C_where_the_cycles_give_no_growth": {"left_on_each_nm2": {"Co*": 3.9, "SiN(C(CH3)(NCH3))(CH3)*": 3.2, "Co(Me-amd)*": 3.0, "H*": 0.089}, "most_limiting_step": "Co(Me-amd)* + H* → Co* + HMe-amd*, in the dose and purge of H2. Its barrier on the bare face is 0.97 eV. Made ten times faster both ways, it raises the growth a few cycles later from 0.1 to 0.21, the most of 5 tried that pile up no residue. Over the last 20 of 200 more cycles the mean growth is 0.21 with that haste, and 0.1 without. It makes a bare adatom, which real growth may not need."}}, "rev-vdW-DF2, if every adsorbate crowds every other": {"50 to 100 °C": "no growth of CoSi2", "125 to 250 °C": "no growth of CoSi2, with solid C favoured", "275 °C": "self-limited growth, off the film's composition, with solid C favoured", "300 to 650 °C": "unlimited growth, off the film's composition, with solid C favoured"}, "rev-vdW-DF2, if a metal atom can join or leave the film with one halogen, as at a kink": {"50 to 150 °C": "no growth of CoSi2", "175 °C": "no growth of CoSi2, with solid C favoured", "200 to 250 °C": "self-limited growth, off the film's composition, with solid C favoured", "275 °C": "self-limited growth, off the film's composition", "300 to 650 °C": "unlimited growth, off the film's composition, with solid C favoured"}}, "one_simulated_cycle": {"about": "Cycle 27 of rev-vdW-DF2's simulation at 250 °C, on each nm². Only the largest amounts are given.", "doses": [{"dose": "Co(Me-amd)2", "gases_given_off_less_taken_up": {"Co(Me-amd)2(g)": -2.1, "C2H4(g)": 1.3, "H2(g)": 1.2, "CH3NCNCH3(g)": 0.92, "HCN(g)": 0.68, "HMe-amd(g)": 0.42, "HCl(g)": 0.16}, "left_after_its_purge": {"Cl*": 2.2, "Co*": 1.7, "CH3NCNCH3*": 1.6, "Co(Me-amd)*": 1.2, "SiN(C(CH3)(NCH3))(CH3)*": 0.35, "CoCl*": 0.22}, "change_in_solids": {"CoSi(s)": -1.6, "Co2Si(s)": 1.2}}, {"dose": "SiHCl3", "gases_given_off_less_taken_up": {"HCN(g)": 4.1, "H2(g)": 3.2, "SiHCl3(g)": -1.9, "C2H4(g)": 1.8, "HCl(g)": 1.1, "CH3NCNCH3(g)": 0.024}, "left_after_its_purge": {"Cl*": 6.9, "Co*": 1.6, "CH3NCNCH3*": 0.96, "CoCl*": 0.32, "SiN(C(CH3)(NCH3))(CH3)*": 0.074}, "change_in_solids": {"CoSi(s)": 3.3, "Co2Si(s)": -1.1}}, {"dose": "H2", "gases_given_off_less_taken_up": {"HCl(g)": 4.6, "H2(g)": -1.7, "HCN(g)": 1.1, "C2H4(g)": 0.31}, "left_after_its_purge": {"Cl*": 2.4, "Co*": 1.6, "CH3NCNCH3*": 0.48, "CoCl*": 0.25}, "change_in_solids": {"CoSi(s)": 0.033, "Co2Si(s)": 0.025}}]}, "simulated_window_up_to_400_°C": {"rev-vdW-DF2": "none", "r²SCAN+rVV10": "none", "optB88-vdW": "none", "RPBE": "none", "agreement": "No functional has one.", "rev-vdW-DF2, if every adsorbate crowds every other": "none", "rev-vdW-DF2, if a metal atom can join or leave the film with one halogen, as at a kink": "none", "self-limited growth, without the window's other conditions": {"rev-vdW-DF2": "200 to 275 °C", "r²SCAN+rVV10": "150 °C", "optB88-vdW": "225 to 275 °C", "RPBE": "200 to 400 °C"}}}